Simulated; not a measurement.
{"material": "amorphous SiO₂/largely crystalline HfO₂ with an oxide layer of 50% La and 50% Tm", "family": "dipole layers between amorphous silica and largely crystalline hafnia", "design": {"dopant": "La", "codopant": "Tm", "share": 50}, "added_cations_1e14_per_cm2": {"La": 3.63, "Tm": 3.63}, "method": "Learned potentials made this structure. NEP89 quenched the two films, and PET-MAD relaxed them, and then, with every mass set to 25 u, melted the middle of the stack at 5000 K, held it at 3200 K for 4.5 ps, cooled it to 1400 K in 9 ps and then to 100 K, and relaxed it. r²SCAN in our DFT code at 500 eV (PAW, Γ point, dipole correction) then relaxed it for up to 12 steps, towards 0.12 eV/Å. Atoms tagged 0 stayed where the potentials put them, and those tagged 2 moved as one body. The undoped stacks' and crystalline oxides' values were calculated beforehand in our DFT code, with the same PAW files. A threshold shift is the vacuum step of a blank, which is the same stack with a layer of HfO₂, less this stack's. The learned potential is poor for open 4f shells, so it melted Lu in place of Tm, and only the DFT relaxation tells the two apart. There Tm is trivalent, with its 4f electrons held in the core, so their levels are left out of the gap.", "check_against_measurements": "This method missed its check: for six elements, differences between mean shifts were 0.32 V off, where 0.25 was allowed and predicting no change gives 0.44. That supports a large change's direction, and not its size. The other quantities are unchecked. No measured shift was compared for Tm.", "limits": "There is no silicon channel, gate metal or fixed charge, and the layer was put at the interface by hand. The potentials have no explicit long-range electrostatics. PET-MAD's energies favour large dipoles more than r²SCAN's do, so it probably exaggerates differences between layers. The slab's free faces can set its gap. The melt's height is fixed by an assumed volume for each oxide, which the added thickness mostly repeats.", "note": "This is one small glass. Its step scatters from glass to glass by 0.6 to 1.2 V, depending on the layer, so only the mean of many is a prediction. A state's shares are as our DFT code divides it among the atoms, and another division would give other shares.", "caution": "Some of these results are doubtful; see the notes after them.", "zero_of_the_shifts": "The blank only adds HfO₂ to HfO₂, which should shift nothing, yet its vacuum step lies 0.26 ± 0.05 V from that of the stack with no layer, for an unknown cause. So the zero of these shifts is unsure by about that much, and those from the blank were mostly more negative than the measured ones.", "threshold_shift_of_all_cells_V": {"mean": -0.441, "standard_error": 0.075, "cells": 128, "mean_from_the_stack_with_no_layer": -0.177}, "r2SCAN": {"vacuum_step_hafnia_less_silica_eV": -1.148, "slab_gap_eV": 4.328, "highest_filled_state_shares": {"Si": 0.0, "O": 0.95, "Hf": 0.05, "La": 0.0, "Tm": 0.0}, "lowest_empty_state_shares": {"Si": 0.02, "O": 0.46, "Hf": 0.38, "La": 0.13, "Tm": 0.01}, "threshold_shift_V": -0.099, "largest_force_left_eV_per_angstrom": 0.076, "dopants": {"La": {"effective_coordination_number": 4.84, "oxygen_bond_angstrom": 2.413, "share_of_its_oxygens_on_Si": 0.63, "share_of_its_oxygens_on_Hf": 0.37}, "Tm": {"effective_coordination_number": 5.05, "oxygen_bond_angstrom": 2.189, "share_of_its_oxygens_on_Si": 0.44, "share_of_its_oxygens_on_Hf": 0.56}}, "Si_O_Si_bridges": 38, "oxygens_on_one_Si": 20, "O_O_bonds": 0}, "structure_from_the_learned_potentials": {"cell_angstrom": [10.5, 10.5, 29.0], "elements": "Si O O O O O O Si O Si O O Si O Si Si O O O O O O O Si O Si Si Si O Si O O Si O Si O O O Si Si O O O O O O Si Si O O O O O O Si Si O O O O O Si Si O O O O Si O Si O Si Hf O O Hf O O Hf Hf Hf O O Hf O O Hf O O O O O O Hf Hf O O Hf O O O O O O O O Hf O O Hf O O Hf Hf O O Hf O O O O O O Hf O Hf O O O Hf O O O Hf Hf Hf Hf O O O O O Hf Hf La Tm La O O Tm La La O O O O O O O Tm O O Tm O", "tags": "11101010101011101001100101010110001111101001011000011100110100110100000121111222111222112121221211121112111222122122121122212111121221212121222211111111111111111111", "positions_angstrom": [[6.864, 2.579, 10.877], [2.362, 10.352, 11.214], [1.903, 2.013, 18.105], [4.388, 4.452, 6.009], [2.037, 7.649, 11.654], [7.135, 4.186, 5.942], [4.921, 0.172, 11.45], [8.097, 5.47, 6.317], [7.993, 2.253, 12.01], [2.338, 1.19, 5.753], [6.131, 8.549, 10.409], [5.652, 2.505, 7.386], [4.9, 8.071, 9.464], [7.684, 6.17, 10.074], [10.41, 5.566, 17.206], [0.326, 8.301, 8.378], [9.294, 6.752, 11.939], [5.387, 7.601, 7.986], [7.51, 8.94, 6.92], [5.646, 8.525, 13.01], [3.723, 6.05, 12.784], [2.685, 3.723, 7.721], [7.8, 0.941, 7.51], [0.856, 4.19, 10.601], [9.202, 10.196, 5.364], [3.145, 0.294, 14.657], [0.176, 9.542, 5.696], [3.03, 6.399, 11.339], [9.549, 5.746, 5.616], [3.688, 0.185, 10.346], [10.305, 5.314, 10.024], [5.148, 8.707, 5.724], [6.307, 1.23, 8.158], [0.181, 9.492, 7.31], [1.42, 9.033, 11.017], [5.478, 3.625, 17.598], [9.581, 7.857, 9.374], [4.093, 6.841, 10.184], [7.384, 4.974, 9.034], [5.132, 10.328, 5.981], [2.978, 7.609, 16.141], [1.743, 5.409, 5.781], [5.978, 4.854, 8.223], [2.296, 4.992, 10.903], [0.517, 6.892, 7.588], [3.38, 1.558, 9.473], [4.224, 4.304, 16.767], [0.481, 6.482, 6.014], [0.49, 7.967, 5.228], [2.345, 2.781, 5.296], [3.814, 0.568, 5.436], [3.946, 9.383, 9.405], [1.454, 8.741, 9.408], [0.304, 3.614, 12.004], [2.765, 4.144, 6.151], [6.256, 7.944, 6.656], [7.629, 3.636, 9.885], [7.559, 9.89, 12.158], [8.501, 5.274, 7.892], [6.446, 1.418, 9.753], [6.557, 0.323, 5.318], [7.849, 10.387, 6.249], [6.034, 9.487, 11.757], [0.018, 9.444, 11.625], [1.267, 0.123, 5.124], [1.152, 2.947, 9.531], [5.297, 0.058, 7.606], [2.272, 2.344, 8.466], [1.971, 1.234, 7.337], [5.749, 4.013, 6.832], [7.004, 6.656, 6.037], [9.276, 6.573, 10.334], [9.973, 2.221, 23.441], [4.432, 1.234, 19.095], [9.993, 7.511, 19.969], [8.549, 7.36, 18.554], [2.148, 0.391, 20.236], [3.575, 3.97, 23.868], [2.132, 7.469, 22.346], [4.723, 5.718, 23.434], [0.997, 2.422, 16.339], [7.761, 6.096, 14.084], [2.933, 3.469, 16.209], [9.971, 5.72, 23.45], [5.973, 5.719, 21.849], [6.015, 0.468, 23.815], [0.754, 5.838, 19.846], [1.803, 4.1, 20.183], [8.823, 7.472, 23.876], [9.959, 2.097, 14.774], [8.826, 0.477, 23.876], [3.323, 1.612, 13.785], [8.824, 3.969, 23.871], [4.722, 9.216, 23.44], [8.65, 0.293, 18.605], [0.722, 9.214, 21.864], [7.232, 9.154, 18.095], [5.586, 5.37, 19.477], [1.307, 6.225, 17.813], [0.766, 3.972, 23.814], [4.731, 7.268, 19.661], [4.653, 9.158, 18.014], [9.476, 6.749, 16.589], [3.25, 9.217, 22.052], [7.297, 7.636, 20.192], [9.578, 9.105, 14.33], [2.817, 2.356, 19.832], [8.502, 2.222, 22.052], [0.766, 0.471, 23.814], [7.388, 7.471, 22.343], [2.048, 7.416, 20.096], [3.574, 7.469, 23.867], [9.973, 9.22, 23.452], [6.1, 2.351, 19.46], [8.501, 9.223, 22.065], [3.247, 5.719, 22.051], [6.055, 9.548, 16.388], [0.729, 2.22, 21.859], [7.041, 4.029, 20.137], [7.002, 0.411, 20.083], [0.721, 5.724, 21.863], [3.253, 2.218, 22.058], [6.016, 3.976, 23.815], [8.292, 2.009, 16.022], [3.575, 0.467, 23.871], [5.883, 8.978, 19.746], [4.454, 3.671, 19.961], [2.802, 9.348, 14.061], [1.894, 0.577, 15.774], [7.389, 0.472, 22.348], [9.746, 9.108, 18.008], [8.5, 5.722, 22.062], [6.014, 7.465, 23.81], [3.188, 7.435, 18.116], [7.386, 3.972, 22.343], [0.662, 9.296, 19.756], [4.721, 2.219, 23.447], [9.867, 0.268, 20.055], [5.975, 2.225, 21.864], [9.873, 1.44, 17.27], [0.765, 7.471, 23.824], [5.976, 9.215, 21.858], [2.137, 3.968, 22.342], [2.138, 0.468, 22.344], [0.633, 8.727, 15.879], [4.127, 7.624, 14.27], [9.535, 0.562, 12.76], [9.64, 5.32, 18.652], [4.856, 4.976, 15.37], [8.151, 7.982, 13.234], [4.104, 3.654, 13.24], [8.869, 4.303, 13.157], [7.39, 0.303, 15.582], [7.434, 1.849, 17.949], [6.958, 6.116, 18.043], [5.99, 7.81, 15.594], [0.122, 4.263, 16.327], [4.398, 0.106, 15.775], [3.984, 5.54, 17.88], [3.175, 0.257, 17.668], [1.887, 9.135, 18.083], [5.621, 3.248, 11.679], [6.859, 5.596, 15.899], [7.643, 3.68, 15.244]]}, "structure_after_r2SCAN": {"cell_angstrom": [10.5, 10.5, 29.0], "elements": "Si O O O O O O Si O Si O O Si O Si Si O O O O O O O Si O Si Si Si O Si O O Si O Si O O O Si Si O O O O O O Si Si O O O O O O Si Si O O O O O Si Si O O O O Si O Si O Si Hf O O Hf O O Hf Hf Hf O O Hf O O Hf O O O O O O Hf Hf O O Hf O O O O O O O O Hf O O Hf O O Hf Hf O O Hf O O O O O O Hf O Hf O O O Hf O O O Hf Hf Hf Hf O O O O O Hf Hf La Tm La O O Tm La La O O O O O O O Tm O O Tm O", "tags": "11101010101011101001100101010110001111101001011000011100110100110100000121111222111222112121221211121112111222122122121122212111121221212121222211111111111111111111", "positions_angstrom": [[6.779, 2.624, 10.832], [2.306, 10.357, 11.132], [1.626, 2.085, 17.741], [4.388, 4.452, 6.009], [1.999, 7.624, 11.63], [7.135, 4.186, 5.942], [4.86, 0.229, 11.374], [8.097, 5.47, 6.317], [7.857, 2.296, 12.0], [2.338, 1.19, 5.753], [6.02, 8.528, 10.393], [5.652, 2.505, 7.386], [4.816, 8.093, 9.405], [7.657, 6.204, 10.057], [10.127, 5.612, 16.816], [0.326, 8.301, 8.378], [9.293, 6.79, 11.907], [5.387, 7.601, 7.986], [7.51, 8.94, 6.92], [5.525, 8.647, 12.96], [3.709, 6.015, 12.57], [2.685, 3.723, 7.721], [7.8, 0.941, 7.51], [0.783, 4.163, 10.522], [9.202, 10.196, 5.364], [2.875, 0.304, 14.33], [0.176, 9.542, 5.696], [2.951, 6.375, 11.179], [9.549, 5.746, 5.616], [3.633, 0.207, 10.287], [10.237, 5.308, 9.986], [5.148, 8.707, 5.724], [6.307, 1.23, 8.158], [0.181, 9.492, 7.31], [1.4, 9.015, 10.976], [5.198, 3.678, 17.225], [9.556, 7.875, 9.341], [3.956, 6.849, 10.01], [7.378, 4.994, 9.03], [5.132, 10.328, 5.981], [2.763, 7.621, 15.852], [1.743, 5.409, 5.781], [5.978, 4.854, 8.223], [2.216, 4.973, 10.771], [0.517, 6.892, 7.588], [3.374, 1.604, 9.465], [3.922, 4.374, 16.448], [0.481, 6.482, 6.014], [0.49, 7.967, 5.228], [2.345, 2.781, 5.296], [3.814, 0.568, 5.436], [3.897, 9.425, 9.328], [1.485, 8.675, 9.382], [0.259, 3.563, 11.917], [2.765, 4.144, 6.151], [6.256, 7.944, 6.656], [7.625, 3.657, 9.88], [7.485, 9.921, 11.995], [8.501, 5.274, 7.892], [6.445, 1.419, 9.741], [6.557, 0.323, 5.318], [7.849, 10.387, 6.249], [5.948, 9.545, 11.677], [-0.027, 9.413, 11.503], [1.267, 0.123, 5.124], [1.083, 2.92, 9.462], [5.297, 0.058, 7.606], [2.272, 2.344, 8.466], [1.971, 1.234, 7.337], [5.749, 4.013, 6.832], [7.004, 6.656, 6.037], [9.252, 6.597, 10.309], [9.662, 2.266, 23.063], [4.145, 1.309, 18.729], [9.694, 7.522, 19.597], [8.261, 7.412, 18.194], [1.859, 0.428, 19.849], [3.265, 4.015, 23.49], [1.822, 7.513, 21.968], [4.413, 5.763, 23.056], [0.711, 2.474, 15.982], [7.534, 6.098, 13.85], [2.67, 3.517, 15.84], [9.661, 5.765, 23.072], [5.662, 5.764, 21.471], [5.704, 0.513, 23.437], [0.452, 5.858, 19.464], [1.515, 4.148, 19.818], [8.513, 7.516, 23.498], [9.704, 2.14, 14.463], [8.516, 0.522, 23.498], [3.051, 1.593, 13.426], [8.514, 4.014, 23.493], [4.411, 9.26, 23.062], [8.387, 0.349, 18.254], [0.412, 9.258, 21.486], [6.973, 9.193, 17.75], [5.302, 5.428, 19.186], [1.001, 6.308, 17.428], [0.456, 4.017, 23.436], [4.451, 7.331, 19.339], [4.38, 9.222, 17.696], [9.162, 6.796, 16.241], [2.94, 9.262, 21.674], [7.016, 7.689, 19.839], [9.398, 9.211, 14.128], [2.531, 2.414, 19.466], [8.192, 2.266, 21.674], [0.456, 0.515, 23.436], [7.078, 7.515, 21.965], [1.748, 7.442, 19.732], [3.264, 7.513, 23.489], [9.663, 9.264, 23.074], [5.812, 2.407, 19.067], [8.191, 9.267, 21.687], [2.936, 5.764, 21.673], [5.784, 9.558, 16.061], [0.419, 2.264, 21.481], [6.758, 4.067, 19.782], [6.719, 0.462, 19.722], [0.41, 5.768, 21.485], [2.943, 2.262, 21.68], [5.705, 4.02, 23.437], [7.998, 1.985, 15.67], [3.265, 0.511, 23.493], [5.618, 9.038, 19.387], [4.17, 3.731, 19.606], [2.532, 9.333, 13.796], [1.619, 0.636, 15.427], [7.079, 0.516, 21.97], [9.482, 9.17, 17.674], [8.19, 5.766, 21.684], [5.704, 7.51, 23.432], [2.933, 7.482, 17.824], [7.076, 4.016, 21.965], [0.365, 9.336, 19.382], [4.411, 2.263, 23.069], [9.587, 0.32, 19.71], [5.665, 2.27, 21.486], [9.585, 1.544, 16.954], [0.455, 7.516, 23.446], [5.665, 9.259, 21.48], [1.827, 4.013, 21.964], [1.828, 0.512, 21.966], [0.475, 8.693, 15.557], [3.936, 7.605, 14.04], [9.472, 0.616, 12.512], [9.387, 5.284, 18.252], [4.548, 5.097, 15.083], [7.99, 8.01, 13.097], [3.924, 3.65, 13.056], [8.798, 4.343, 13.063], [7.113, 0.281, 15.233], [7.119, 1.862, 17.565], [6.677, 6.149, 17.761], [5.758, 7.774, 15.399], [-0.124, 4.373, 15.844], [4.126, 0.123, 15.436], [3.667, 5.566, 17.593], [2.895, 0.308, 17.323], [1.62, 9.17, 17.738], [5.486, 3.287, 11.517], [6.586, 5.586, 15.643], [7.354, 3.672, 14.973]]}, "notes_on_the_results": {"known_limit": "Where our DFT code holds a lanthanide's 4f shell in the core, it uses pslibrary's PAW files with an added f projector. That projector was set by agreement with VASP, so a repeat in VASP isn't wholly independent. "}, "run_times": ["melt and quench of 2 cells with the learned potential PET-MAD, 64 runs (164 atoms): 2,121 to 5,505 s each on 4 vCPUs (AMD EPYC, Intel Xeon).", "r²SCAN relaxation in our DFT code, 128 runs (164 atoms): 119 to 1,366 s each on 16 vCPUs (AMD EPYC, Intel Xeon).", "HSE06 single point in our DFT code, 4 runs (164 atoms): 464 to 1,400 s each on 16 vCPUs (AMD EPYC, Intel Xeon)."]}